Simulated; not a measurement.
{"formula": "CrRh4CuAl2", "space_group": "P4/mmm", "property": "relaxed structure and formation energy", "method": {"name": "r²SCAN", "program": "dft", "known_error": "On magnetic metals in our tests, it missed measured formation enthalpies by 0.08 eV per atom and volumes by 2% on average. Its competing phases and elements may have used any of our builds. Put on one zero, their energies agreed within 0.13 meV per atom in nine of ten, but about one magnetic run in fifty ended in another state."}, "notes": ["A learned potential took the relaxation's first steps, and DFT finished it. No distortion of lower symmetry was looked for, except any that an order of spins or orbitals brings, so the crystal may be unstable against one.", "The hull is built from a list of measured and predicted phases of these elements, in the same method. Most of those were relaxed by a learned potential and then loosely by DFT, which in a few left the potential's cell as it was.", "In our tests the cohesive energies of 22 transition metals missed by 0.4 eV per atom on average, and a compound carries its elements' errors in proportion.", "The states at the Fermi level are averaged over about 0.1 eV.", "A label such as Al1 counts that element's sites, in the structure's order.", "Our list of phases has no other structure of this formula, so none was compared.", "r²SCAN puts the magnetic metals Cr, Fe and Co too low in energy beside many of their compounds, so one that has been made can seem unstable, most of all where that element is among its competing phases. In our tests, the formation energies of CoSb, Co₂P, Zr₂Co, HfCo₂, FeGe, FeSi and Cr₃Si lay about 0.1 to 0.2 eV per atom above measured ones, but those of Pt's alloys with Cr or Fe (CrPt₃, FePt, FePt₃ and Fe₃Pt) lay about as far below.", "r²SCAN can give a metal moments that are too large, or that the real one lacks, and can choose the wrong order."], "values": {"formation_energy_eV_per_atom": -0.645, "energy_above_hull_meV_per_atom": 13, "cohesive_energy_eV_per_atom": 5.19, "band_gap_eV": 0.0, "states_at_fermi_level_per_eV_per_atom": 0.36, "unenhanced_sommerfeld_coefficient_mJ_per_K2_per_mol_of_atoms": 0.84, "density_g_per_cm3": 9.16, "volume_Å3_per_atom": 13.17, "magnetic_order": "antiferromagnetic", "kind_of_order_is_decided_in_this_method": true, "net_moment_μB_per_formula_unit": 0.0, "dimensions_of_bonding": 3, "is_polar": false, "nearest_neighbours_Å": {"Cr–Rh": 2.57, "Rh–Al": 2.57, "Rh–Cu": 2.58}, "neighbours": {"Cr": "8 Rh at 2.57 Å and 6 Al (4 at 2.97 and 2 at 2.99 Å)", "Rh": "2 Cr at 2.57 Å, 4 Al (2 at 2.57 and 2 at 2.58 Å), 2 Cu at 2.58 Å and 6 Rh (4 at 2.97, 1 at 2.98 and 1 at 3.01 Å)", "Cu": "8 Rh at 2.58 Å and 6 Al (4 at 2.97 and 2 at 2.99 Å)", "Al1": "8 Rh at 2.58 Å, 4 Cu at 2.97 Å and 2 Cr at 2.99 Å", "Al2": "8 Rh at 2.57 Å, 4 Cr at 2.97 Å and 2 Cu at 2.99 Å"}, "lowest_mixture_of_other_formulas": [{"formula": "Rh6CuAl5", "space_group": "Cmmm", "share_of_atoms": 0.6, "formation_energy_eV_per_atom": -1.013, "structure_is_by_analogy": true}, {"formula": "CrRh", "space_group": "P4/mmm", "share_of_atoms": 0.175, "formation_energy_eV_per_atom": -0.15, "structure_is_by_analogy": true}, {"formula": "CrRh3", "space_group": "Pm-3m", "share_of_atoms": 0.15, "formation_energy_eV_per_atom": -0.155, "structure_is_from": "the Materials Project"}, {"formula": "Cu", "share_of_atoms": 0.075}], "energy_above_that_mixture_meV_per_atom": 13}, "structure": {"cell": {"a": 4.194, "c": 5.99}, "sites": [["Cr", "1a", 0, 0, 0], ["Rh", "4i", 0, 0.5, 0.2491], ["Cu", "1d", 0.5, 0.5, 0.5], ["Al", "1b", 0, 0, 0.5], ["Al", "1c", 0.5, 0.5, 0]], "relaxed_in": "r²SCAN", "before_relaxation": {"source": "a calculated one from the Open Quantum Materials Database", "space_group": "P4/mmm", "cell": {"a": 4.222, "c": 6.064}, "sites": [["Cr", "1a", 0, 0, 0], ["Rh", "4i", 0, 0.5, 0.2481], ["Cu", "1d", 0.5, 0.5, 0.5], ["Al", "1b", 0, 0, 0.5], ["Al", "1c", 0.5, 0.5, 0]]}}, "notes_on_the_results": {"notes": ["The formation energy is relative to antiferromagnetic bcc Cr, fcc Rh, fcc Cu and fcc Al."]}, "run_times": {"relaxation_and_ground_state": ["The learned potential PET-OMat, first guess at the structure, which DFT may not use (8 atoms): 11 s on 4 vCPUs (AMD EPYC).", "r²SCAN single point, 9 runs: from 8 s (8 atoms, 96 k-points, spin-polarised) to 26 s (16 atoms, 200 k-points, spin-polarised, light settings) on 4 vCPUs (AMD EPYC), summing to 2.2 min.", "r²SCAN single point, 3 runs (16 atoms, spin-polarised): from 12 s (250 k-points, light settings) to 21 s (420 k-points) on 16 vCPUs (AMD EPYC), summing to 49 s.", "r²SCAN relaxation, 2 runs (spin-polarised): 12 s (8 atoms, 392 k-points, 5 steps) and 34 s (16 atoms, 420 k-points, 4 steps) on 16 vCPUs (AMD EPYC).", "r²SCAN single point with band energies (16 atoms, 420 k-points, bands at 204 k-points, spin-polarised): 32 s on 16 vCPUs (AMD EPYC).", "Together these used 44 vCPU-minutes."]}}